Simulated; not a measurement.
{"formula": "SrF2", "space_group": "Fm-3m", "property": "the elastic constants, and the bulk, shear and Young's moduli", "method": {"name": "small strains, starting from the crystal as relaxed in r²SCAN+D4", "program": "our DFT code", "run_in": "r²SCAN+D4", "as_run": ["Our DFT code strained the relaxed crystal, in r²SCAN+D4."], "in_general": "The cell is strained slightly along each independent direction, its atoms are relaxed, and the elastic constants are read from the stresses, in the ground state's own method and magnetic order. The moduli are Hill's means for a dense polycrystal at 0 K. They say how a perfect crystal gives at first, and nothing of when it yields or breaks. Our DFT code, VASP or ABINIT gives the forces and stresses, and our own scripts fit the constants to them. Outside our DFT code they also relax the atoms, and they correct VASP's stress for its cutoff."}, "notes": ["Our DFT code strained the relaxed crystal, in r²SCAN+D4."], "values": {"bulk_modulus_in_GPa": 75, "shear_modulus_in_GPa": 36, "Young's_modulus_in_GPa": 93}, "structure": {"cell": {"a": 5.78}, "sites": [["Sr", "4a", 0, 0, 0], ["F", "8c", 0.25, 0.25, 0.25]], "relaxed_in": "r²SCAN+D4", "starting_structure": "a measured one from the Crystallography Open Database"}, "notes_on_the_results": {"notes": ["Elastic constants in GPa (atoms relaxed under strains of about 1%): C₁₁ = 129, C₁₂ = 48.8, C₄₄ = 33.3.", "A polycrystal, by Hill's mean: bulk modulus 75.5 GPa, shear modulus 35.8 GPa, Young's modulus 92.8 GPa, Poisson's ratio 0.29.", "A scan of these strained cells with the program dftd4 found no sharp step in D4."]}, "run_times": {"this_calculation": ["Our DFT code, r²SCAN+D4 relaxation in a fixed cell for the elastic constants, 3 runs (3 atoms, 7×7×7 k-mesh): from 2 s (1 step) to 7 s (3 steps) on 4 vCPUs, summing to 15 s.", "dftd4, D4 dispersion coefficients under strain (3 atoms): 1 s on 4 vCPUs (AMD EPYC).", "Together these used 64 vCPU-seconds."]}}